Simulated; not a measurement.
{"formula": "C12H44N4O16P4", "space_group": "P-1", "property": "orbital make-up of the electronic states", "method": {"name": "r²SCAN+rVV10, with Löwdin's projections of the states", "program": "our DFT code", "known_error": "In our tests on 61 crystals, our DFT code and VASP agreed within 0.05 eV on a centre and 1 point on a share nine times in ten, but another choice of orbitals often changes a share by 10 to 60% of itself, and typically moves a centre by 0.1 eV, or by 0.3 for an early metal's d and 0.7 for a metal's p."}, "notes": ["Our DFT code projects the states on free atoms' orbitals, made orthogonal by Löwdin's method, and our own script averages over energy, so counts and shares are approximate.", "A shell's centre is the mean energy of the middle 80% of its filled states, over all its element's atoms, and its marks are the means around their 10% and 90% points. Its count includes its share of the bonds, so a formally empty shell has one too.", "Energies are from the valence-band top, and states are counted down to −12 eV. A shell may have gaps between its marks, so its centre is a mean and needn't be a level. Weight in a distant band can pull a mark far out, and the centre too.", "The shares of the highest filled and the lowest empty state are means over any states that are degenerate with them. Those within 0.3 eV can differ, since a flatter band nearby can outweigh that state.", "The remaining notes are on the crystal's structure and ground state.", "In a crystal of molecules, the gap in r²SCAN+rVV10 was typically 35 to 45% narrower than by G₀W₀ in our tests."], "caution": "Some of these results are doubtful; see the notes after them.", "structure": {"cell": {"a": 8.272, "b": 8.843, "c": 10.842, "alpha": 66.09, "beta": 75.1, "gamma": 62.8}, "sites": [["C", "2i", 0.0256, 0.4475, 0.4525], ["C", "2i", 0.0865, 0.1581, 0.6455], ["C", "2i", 0.209, 0.1593, 0.4157], ["C", "2i", 0.2976, 0.9125, 0.944], ["C", "2i", 0.3729, 0.2554, 0.0528], ["C", "2i", 0.4208, 0.5843, 0.0097], ["H", "2i", 0.0704, 0.2185, 0.7201], ["H", "2i", 0.0431, 0.837, 0.3652], ["H", "2i", 0.0607, 0.7529, 0.8239], ["H", "2i", 0.0279, 0.3141, 0.9516], ["H", "2i", 0.0939, 0.5569, 0.569], ["H", "2i", 0.0894, 0.4504, 0.8254], ["H", "2i", 0.0932, 0.505, 0.3565], ["H", "2i", 0.0929, 0.1345, 0.4125], ["H", "2i", 0.1163, 0.0708, 0.1793], ["H", "2i", 0.1867, 0.0194, 0.6745], ["H", "2i", 0.1731, 0.9128, 0.9273], ["H", "2i", 0.2718, 0.2629, 0.5308], ["H", "2i", 0.293, 0.9052, 0.0474], ["H", "2i", 0.2547, 0.363, 0.0813], ["H", "2i", 0.32, 0.0312, 0.8717], ["H", "2i", 0.2452, 0.2413, 0.3163], ["H", "2i", 0.2951, 0.6032, 0.9797], ["H", "2i", 0.3249, 0.033, 0.4518], ["H", "2i", 0.3669, 0.1254, 0.1144], ["H", "2i", 0.3775, 0.2784, 0.9455], ["H", "2i", 0.3974, 0.58, 0.1147], ["H", "2i", 0.4619, 0.7571, 0.8225], ["P", "2i", 0.3781, 0.632, 0.6568], ["P", "2i", 0.4308, 0.7345, 0.3609], ["O", "2i", -0.0011, 0.3981, 0.8601], ["O", "2i", 0.0189, 0.1677, 0.1234], ["O", "2i", 0.2247, 0.5963, 0.7531], ["O", "2i", 0.3121, 0.7157, 0.5071], ["O", "2i", 0.3093, 0.8907, 0.2597], ["O", "2i", 0.3876, 0.2784, 0.629], ["O", "2i", 0.4529, 0.7471, 0.6732], ["O", "2i", 0.4499, 0.5548, 0.3412], ["N", "2i", 0.1567, 0.2582, 0.512], ["N", "2i", 0.4553, 0.7493, 0.9231]], "relaxed_in": "r²SCAN+rVV10", "starting_structure": "a measured one from the Crystallography Open Database"}, "values": {"filled_shells": {"C 2p": {"electrons_per_atom": 3.1, "centre_eV": -4.19, "lower_mark_eV": -7.4, "upper_mark_eV": -2.4}, "H 1s": {"electrons_per_atom": 0.6, "centre_eV": -4.78, "lower_mark_eV": -9.5, "upper_mark_eV": -2.5}, "P 3p": {"electrons_per_atom": 1.2, "centre_eV": -5.17, "lower_mark_eV": -9.5, "upper_mark_eV": -1.4}, "O 2p": {"electrons_per_atom": 5.0, "centre_eV": -2.37, "lower_mark_eV": -6.7, "upper_mark_eV": -0.2}, "N 2p": {"electrons_per_atom": 3.2, "centre_eV": -6.09, "lower_mark_eV": -10.5, "upper_mark_eV": -2.5}}, "shares_within_0.3_eV_of_the_valence_band_top_percent": {"O 2p": 95, "C 2p": 2, "P 3p": 1, "N 2p": 1, "the rest": 2}, "shares_within_0.3_eV_of_the_conduction_band_bottom_percent": {"H 1s": 34, "C 2p": 8, "O 2p": 3, "N 2p": 1, "P 3p": 1, "the rest": 52}, "shares_of_the_highest_filled_state_percent": {"O 2p": 94, "C 2p": 3, "the rest": 2}, "shares_of_the_lowest_empty_state_percent": {"H 1s": 36, "C 2p": 6, "O 2p": 3, "N 2p": 2, "the rest": 53}}, "ground_state": {"method": "r²SCAN+rVV10", "program": "our DFT code", "energy_above_hull_meV_per_atom": 100, "magnetic_order": "none"}, "notes_on_the_results": {"notes": ["What a shell has below the lowest energy that is counted, as in the 2s bands of N, O and F, is left out, so its count can be short. That limit may run through a band here, so the marks and centres of N 2p may depend on it.", "The rest of the states lies in shells that aren't named, such as most elements' outer s, or in no orbital, as between the atoms. At the conduction-band bottom it is so large that the named shells are a poor description.", "The remaining notes are on the crystal's structure and ground state.", "Its volume ends 7% smaller than in the measured structure from which it began. The calculation leaves out thermal and zero-point expansion."]}, "run_times": {"this_property": ["Our DFT code, r²SCAN+rVV10 single point with density of states (80 atoms, 48 k-points, 384-point k-mesh for the density of states): 6.5 min on 16 vCPUs (Intel Xeon)."]}}